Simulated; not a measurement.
{"formula": "Sc3IrC4", "space_group": "C2/m", "property": "Seebeck coefficient against doping and temperature", "of": {"carriers": "holes"}, "method": {"name": "Boltzmann equation at a constant relaxation time, on r²SCAN's bands with spin–orbit coupling", "program": "The DFT code and BoltzTraP2 26.3.1", "known_error": "In our tests on six undoped semimetals at 300 K, it had the wrong sign in four, and missed the measured coefficients by 9 to 177 μV/K. In later tests with the DFT code on ScAs and WSi₂, whose bands overlap by over 1 eV, it had the right signs, and missed their small coefficients by up to 7 μV/K. Our only test on a doped crystal whose bands overlap by over 0.1 eV in r²SCAN was Cu₃SbSe₄, which is really a semiconductor, and there it missed measured coefficients by up to 340 μV/K."}, "notes": ["BoltzTraP2 interpolated the bands from 599 k-points that symmetry leaves distinct, and misses further points near the edges by about 9 meV.", "Each mass is that of one parabolic band with as many holes and the same conductivity or Seebeck coefficient. Those are of the holes alone, and count the undoped crystal's own among them.", "The values without an axis are for grains of all orientations side by side. In so low a symmetry the axes are the conductivity's principal ones, which are found anew at each doping and temperature.", "While one sign of carrier conducts, the coefficient depends on how the relaxation time changes with energy, and not on its length. The second set of values has scattering in proportion to the density of states, which in doped crystals missed measurements by more, nearly always falling short, and sometimes had the wrong sign. Among undoped semimetals it had the measured sign in CoSi, NbP, NbAs, TaAs and ScAs, but on r²SCAN's bands not in Fe₂VAl.", "Doping only moves the Fermi level in the static crystal's bands, which is crude at 10²¹ per cm³. Phonon drag and polarons are left out, and whether the crystal can be so doped or so heated isn't calculated."], "caution": "Some of these results are doubtful; see the notes after them.", "structure": {"cell": {"a": 5.606, "b": 12.228, "c": 5.605, "beta": 104.78}, "sites": [["Sc", "4g", 0, 0.1896, 0], ["Sc", "4h", 0, 0.3087, 0.5], ["Sc", "4i", 0.238, 0, 0.7629], ["Ir", "4i", 0.271, 0, 0.2713], ["C", "8j", 0.081, 0.3713, 0.9186], ["C", "8j", 0.0816, 0.1277, 0.4188]], "relaxed_in": "r²SCAN", "starting_structure": "a measured one from the Crystallography Open Database"}, "values": {"net_doping_per_cm3": [1e+18, 1e+19, 1e+20, 1e+21], "seebeck_coefficient_microvolt_per_K": {"300 K": [26, 26, 27, 29], "600 K": [20, 21, 23, 38], "900 K": [18, 19, 21, 37]}, "seebeck_coefficient_with_scattering_by_density_of_states_microvolt_per_K": {"300 K": [15, 16, 20, 33], "600 K": [13, 13, 15, 29], "900 K": [13, 13, 14, 22]}, "seebeck_coefficient_by_axis_microvolt_per_K": {"best conducting": {"300 K": [19, 19, 21, 28], "600 K": [22, 22, 24, 39], "900 K": [27, 28, 29, 43]}, "second": {"300 K": [36, 36, 37, 23], "600 K": [10, 10, 13, 27], "900 K": [-9, -8, -5, 16]}, "third": {"300 K": [37, 37, 40, 45], "600 K": [35, 35, 39, 52], "900 K": [35, 35, 37, 48]}}, "conductivity_over_relaxation_time_1e18_per_ohm_m_s": {"300 K": [62, 63, 64, 82], "600 K": [72, 72, 73, 85], "900 K": [82, 82, 83, 90]}, "conductivity_over_relaxation_time_by_axis_1e18_per_ohm_m_s": {"best conducting": {"300 K": [120, 120, 120, 140], "600 K": [130, 130, 130, 150], "900 K": [140, 140, 150, 160]}, "second": {"300 K": [49, 49, 51, 66], "600 K": [58, 58, 59, 67], "900 K": [69, 69, 69, 72]}, "third": {"300 K": [23, 23, 24, 35], "600 K": [29, 29, 29, 37], "900 K": [33, 33, 34, 39]}}, "undoped_seebeck_coefficient_microvolt_per_K": {"300 K": 26, "600 K": 20, "900 K": 18}, "undoped_seebeck_coefficient_with_scattering_by_density_of_states_microvolt_per_K": {"300 K": 15, "600 K": 13, "900 K": 13}, "undoped_seebeck_coefficient_by_axis_microvolt_per_K": {"best conducting": {"300 K": 19, "600 K": 22, "900 K": 27}, "second": {"300 K": 36, "600 K": 10, "900 K": -9}, "third": {"300 K": 37, "600 K": 35, "900 K": 35}}, "undoped_conductivity_over_relaxation_time_1e18_per_ohm_m_s": {"300 K": 62, "600 K": 72, "900 K": 82}, "undoped_conductivity_over_relaxation_time_by_axis_1e18_per_ohm_m_s": {"best conducting": {"300 K": 120, "600 K": 130, "900 K": 140}, "second": {"300 K": 49, "600 K": 58, "900 K": 69}, "third": {"300 K": 23, "600 K": 29, "900 K": 33}}, "undoped_carriers_of_each_sign_per_cm3": {"300 K": 4.8e+20, "600 K": 6.7e+20, "900 K": 9.2e+20}, "fermi_level_below_the_valence_band_top_eV": {"300 K": [0.15, 0.15, 0.15, 0.21], "600 K": [0.15, 0.15, 0.15, 0.21], "900 K": [0.14, 0.14, 0.15, 0.21]}, "conductivity_mass_in_electron_masses": {"300 K": [0.36, 0.36, 0.37, 0.44], "600 K": [0.45, 0.45, 0.46, 0.52], "900 K": [0.56, 0.56, 0.57, 0.63]}, "seebeck_mass_in_electron_masses": {"300 K": [2.3, 2.3, 2.3, 1.9], "600 K": [2.0, 2.0, 2.0, 1.8], "900 K": [1.8, 1.8, 1.8, 1.7]}, "highest_power_factor_over_relaxation_time_1e10_W_per_m_K2_s": {"300 K": 7.0, "600 K": 12, "900 K": 12}, "doping_at_that_power_factor_per_cm3": {"300 K": 9e+20, "600 K": 1e+21, "900 K": 1e+21}, "seebeck_coefficient_at_that_power_factor_microvolt_per_K": {"300 K": 30, "600 K": 38, "900 K": 37}, "overlap_of_these_bands_eV": 0.27}, "ground_state": {"method": "r²SCAN", "program": "dft", "energy_above_hull_meV_per_atom": 0, "magnetic_order": "none"}, "notes_on_the_results": {"notes": ["The undoped crystal's own electrons and holes change the coefficient by 10 μV/K or more up to 10²¹ per cm³ at 300 K, up to 10²¹ at 600 K and up to 10²¹ at 900 K, and the second set's often at heavier doping and lower temperature too. Those values hang on the overlap, and on giving electrons and holes the same relaxation time. r²SCAN can close a real gap.", "The bands have an overlap of 0.27 eV, against an overlap of 0.31 eV without spin–orbit coupling. A narrow gap or an overlap can change much with the method, and these results with it.", "Within 0.3 eV of their top, the valence bands have maxima at Γ (one valley), at a point near k = (0, 0.39, 0.5) (2 valleys, 0.06 eV lower), at a point near k = (0.08, 0, 0.17) (2 valleys, 0.07 eV lower) and at a point near k = (0.04, 0.01, 0.06) (one valley, 0.19 eV lower). Here k is in the reciprocal axes of the conventional cell. Valleys with a barrier of under 15 meV between them count as one.", "If the real crystal has a gap, even HSE06 may leave it too narrow or closed, since the structure was relaxed without one, which can move the bonds that set it.", "The undoped values hang on the overlap, and the coefficient above all on the assumption that electrons and holes have the same relaxation time.", "The highest power factor is sought among the dopings of 10¹⁷ to 10²¹ per cm³ that give the coefficient the carriers' own sign, and leave the Fermi level within 0.5 eV of the overlap. At 600 and 900 K it is still rising at one of those limits. At 300, 600 and 900 K its coefficient is under 100 μV/K in size, so the carriers' own conduction of heat would leave a poor thermoelectric."]}, "run_times": {"this_property": ["r²SCAN+SOC single point with band energies, 4 runs (16 atoms, 288 k-points): from 44 s (bands at 77 k-points) to 75 s (bands at 265 k-points) on 16 vCPUs (AMD EPYC), summing to 3.9 min.", "BoltzTraP2, band interpolation and Boltzmann transport (16 atoms, 10 bands, 599 irreducible k-points): 7 s on 4 vCPUs (AMD EPYC).", "BoltzTraP2, band interpolation and search for valleys (16 atoms, 10 bands, 599 irreducible k-points): 5 s on 4 vCPUs (AMD EPYC).", "Together these used 63 vCPU-minutes."]}}